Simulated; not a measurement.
{"formula": "SnBr2", "space_group": "Pnma", "property": "barrier to an ion's migration", "of": {"ion": "Br", "charge": -1, "mechanism": "vacancy", "path": "the easiest"}, "method": {"name": "HSE06 in a supercell, on paths from nudged elastic bands in the learned potential PET-MAD", "program": "The DFT code, with UPET 0.3.1 and ASE 3.30 for the paths", "known_error": "In our tests on 21 barriers of charged defects in insulators, nearly all of them vacancies, HSE06 missed the measured one by 0.16 eV on average and was too low in 17, where r²SCAN missed by 0.13 eV."}, "notes": ["The barrier is the least energy, above the lowest form of one isolated vacancy, at which the hops that were found join into an endless path. The energy to make the vacancy, its binding to other defects, and zero-point motion are left out.", "The potential's own figures and the size corrections come from structures that the learned potential PET-MAD relaxed and DFT didn't. The potential was trained on r²SCAN, and has no notion of charge.", "Each energy has its own size correction, for the strain between the defect and its periodic copies, which the potential finds in a cell of 288 atoms.", "HSE06 samples the supercell's whole zone with one special k-point.", "The limiting hop is that of DFT's path, and needn't be the one that sets the potential's own barrier.", "An element's sites are numbered in the order in which the structure lists them.", "The search follows a limited number of forms and hops, and can miss a lower path.", "Fixed settings of the search for hops, unless a run says otherwise: BFGS relaxes the defect's forms to 0.015 eV/Å or for 150 steps, whichever comes first. Each hop is first relaxed halfway along, in up to 5 of the roomiest ways past the atoms in between. Only hops that may bear on a barrier, and a few more, get a band, by one of those ways. Another way gets one only if its middle lies below that band's top, so a lower way can be missed. A band starts with 5 to 9 images between its ends, and has springs of 1 eV/Å² and the improved tangent. FIRE moves it to 0.3 eV/Å or for 25 steps, and then, with its top image climbing and looser limits for the others, to 0.04 eV/Å or for 80 steps. A band that passes a resting place is split there. A top image that hasn't settled is then moved on its own, by BFGS. A hop is given up if its ends relax to other places, if over 0.12 eV/Å is left on its top image, or if an atom jumps over 2.2 Å between images. In a larger cell BFGS relaxes each form and saddle to 0.01 eV/Å or for 110 steps, with a saddle kept from moving along its unstable mode, or along its band if none is found. It counts as lost there if its fastest atom's distance to one of its 4 nearest neighbours changes by over 0.3 Å. Any band still running 120 minutes into the search is stopped, and so is any relaxation at 180 minutes.", "Fixed settings of the denser bands in PET-MAD: up to 12 hops that still have no saddle, and may decide the easiest path or the barrier that was asked for, get such bands from two starts, and keep the lower. Those have 7 to 35 images between their ends, whatever number the run has set, and springs of 5 eV/Å². FIRE moves them whole for up to 250 steps, and only then do their top images climb, by BFGS. They are given up 220 minutes into the search, and in this potential the search's other two limits on time are 180 minutes longer than usual.", "Fixed settings of DFT's correction of a hop: it takes up to 10 quasi-Newton steps, which start from the potential's force constants and move no atom over 0.2 Å. They end once the next is predicted to change the energy by under 0.02 eV, or 0.06 after the last that is allowed, and that change is added. A saddle whose first forces reach 0.15 eV/Å (rms) is also tested by a step off it, if any step is left. HSE06 takes its own such steps after the semilocal functional's, from that one's geometry and force constants wherever it has settled the cell.", "The values leave out spin–orbit coupling.", "The remaining notes are on the crystal's structure and ground state.", "The gap of a halide in r²SCAN+rVV10 is typically 25 to 35% too narrow, by our tests."], "caution": "Some of these results are doubtful; see the notes after them.", "values": {"barrier_eV": 0.29, "path_crosses_the_crystal": "along b", "hops_calculated_in_DFT": [{"between": "Br2 and Br2", "length_Å": 3.7, "saddle_above_the_lowest_form_eV": 0.29}, {"between": "Br2 and Br1", "length_Å": 3.74, "saddle_above_the_lowest_form_eV": 0.33}], "energy_above_the_lowest_form_eV": {"Br2": 0.0, "Br1": 0.12}, "neighbours_of_the_moving_ion": {"at_the_limiting_saddle": "2 Sn at 2.81 Å and 4 Br at 3.57 to 3.62 Å", "nearest_other_atom_there": "Sn at 3.59 Å", "nearest_Sn_there_had_they_not_moved": "2.31 Å", "nearest_Sn_when_it_is_on_its_lattice_site": "3 at 2.78 to 3.13 Å"}, "size_correction_in_the_barrier_eV": -0.04, "by_the_learned_potential_alone": {"barrier_eV": 0.34, "energies_along_the_limiting_hop_without_size_correction_eV": [0.0, 0.07, 0.21, 0.34, 0.39, 0.35, 0.22, 0.07, 0.0], "limiting_hop_bows_by_Å": 0.0}}, "structure": {"cell": {"a": 8.574, "b": 4.181, "c": 10.433}, "sites": [["Sn", "4c", 0.1246, 0.25, 0.1684], ["Br", "4c", 0.0118, 0.25, 0.6799], ["Br", "4c", 0.3334, 0.25, 0.4483]], "relaxed_in": "r²SCAN+rVV10", "starting_structure": "a calculated one from the Materials Project"}, "ground_state": {"method": "r²SCAN+rVV10", "program": "dft", "energy_above_hull_meV_per_atom": 0, "magnetic_order": "none"}, "notes_on_the_results": {"notes": ["The supercell has 48 atoms and repeats every 12.0 Å, with the crystal's lattice held. The vacancy is made by removing Br⁻, against a uniform background charge, so no polaron goes with it. The lattice is r²SCAN+rVV10's, and HSE06's own could give another barrier. Nothing is added to HSE06 for the dispersion forces that the ground state's method has. The potential has no notion of charge, so its own energies may be those of another charge.", "As the potential relaxes it, without DFT, the vacancy is lowest at Br2. It is 0.09 eV higher at Br1.", "For comparison, r²SCAN+rVV10 by the DFT code puts the limiting saddle 0.32 eV above the same form of the vacancy, with the same correction for the cell's size, where HSE06 has 0.29. r²SCAN+rVV10's forces were already small for the vacancy and the saddle, which it left as the potential had relaxed them.", "On the vacancy as the potential had relaxed it, HSE06 found forces of 0.07 eV/Å (rms), and took 1 step, which moved atoms by up to 0.08 Å. On the saddle as the potential had relaxed it, HSE06 found forces of 0.07 eV/Å (rms), and took 1 step, which moved atoms by up to 0.07 Å.", "Of 9 candidate hops, the potential has a finished band for each. With no correction for the cell's size, it has the limiting hop's top at 0.39 eV. The lowest hops that this calculation left to the potential are one from Br2 to Br1, of 3.67 Å in the ac plane, with its top at 0.35 eV; one from Br2 to Br1, of 3.86 Å, at 0.60 eV; one from Br1 to Br1, of 4.18 Å along b, at 0.81 eV.", "HSE06's barrier was sought only for the easiest path. In the semilocal functional, the easiest path takes 0.32 eV, and joining hops into one network in all three directions takes 0.41 eV, by a calculation that rests partly on structures which only the potential relaxed.", "To the potential this lattice is squeezed, with a mean pressure of 0.7 GPa, which can shift its own values.", "In the supercell the potential has 0.34 eV for the saddle that limits its own easiest path, and on the same structures, with no atom moved, a second potential, PET-OMat, has 0.33 eV."]}, "run_times": {"this_property": ["HSE06 single point, 9 runs: from 13 s (12 atoms, 20 k-points) to 43 s (47 atoms, 1 k-point, charged cell) on 16 vCPUs (AMD EPYC), summing to 5.4 min.", "r²SCAN+rVV10 single point, 5 runs: from 7 s (12 atoms, 20 k-points) to 24 s (47 atoms, 1 k-point, charged cell) on 4 vCPUs (AMD EPYC), summing to 87 s.", "The learned potential PET-MAD, relaxations and nudged elastic bands for a vacancy's hops, then single points of the smaller cell in PET-OMat (47 atoms, at least 9 paths, minima and saddles relaxed again with 287 atoms): 3.5 min on 16 vCPUs (AMD EPYC).", "The learned potential PET-MAD, finite-difference Hessian to precondition DFT's steps, 4 runs (47 atoms): 21 to 31 s each on 4 vCPUs (AMD EPYC), summing to 1.8 min.", "Together these used 2.6 vCPU-hours."]}}